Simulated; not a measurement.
{"formula": "Co2AlSi2", "space_group": "P-3m1", "property": "plasma frequency and Fermi velocity", "method": {"name": "r²SCAN", "program": "The DFT code and BoltzTraP2 26.3.1", "known_error": "In our tests on 28 metals, its plasma frequencies missed the measured ones by 13% in the median and were mostly too high, most of all in the magnets Fe and FeSn, at 1.7 and 2.6 times the measured."}, "notes": ["BoltzTraP2 interpolated the bands from 394 irreducible k-points. The sums over the Fermi surface are at 300 K, without spin–orbit coupling. The plasma frequency is Drude's, unscreened. All electrons are taken to have one mean free path λ, which isn't calculated. Correlations that make electrons heavier are left out.", "The remaining notes are on the crystal's structure and ground state.", "A real form can lie above another if it is made at high pressure or temperature. DFT can also misrank two forms, as r²SCAN puts rutile above anatase, and hcp Co above bcc.", "r²SCAN puts the magnetic metals Cr, Fe and Co too low in energy beside many of their compounds, so one that has been made can seem unstable, most of all where that element is among its competing phases."], "structure": {"cell": {"a": 3.894, "c": 4.583}, "sites": [["Co", "2d", "1/3", "2/3", 0.1618], ["Al", "1a", 0, 0, 0], ["Si", "2d", "1/3", "2/3", 0.6519]], "relaxed_in": "r²SCAN", "starting_structure": "a calculated one from the Materials Project"}, "values": {"plasma_frequency_eV": 4.5, "rms_fermi_velocity_1e5_m_per_s": 5.76, "resistivity_times_mean_free_path_1e-16_ohm_m2": 14.2, "lowest_plasma_frequency_eV": 3.73, "highest_plasma_frequency_eV": 4.84, "resistivity_times_mean_free_path_along_best_axis_1e-16_ohm_m2": 12.0, "resistivity_times_mean_free_path_along_worst_axis_1e-16_ohm_m2": 22.0}, "ground_state": {"method": "r²SCAN", "program": "dft", "energy_above_hull_meV_per_atom": 31, "magnetic_order": "none"}, "notes_on_the_results": {"notes": ["The plasma frequency is 4.84 eV in the ab plane and 3.73 along c, with a root mean square of 4.50.", "The resistivity times λ is 12.0 × 10⁻¹⁶ Ω m² in the ab plane and 22.0 along c, with a harmonic mean of 14.2.", "The remaining notes are on the crystal's structure and ground state.", "The crystal lies 31 meV per atom above another structure of this formula, one from our own calculations in space group P3m1."]}, "run_times": {"this_property": ["r²SCAN single point with band energies, 3 runs (5 atoms, 900 k-points): from 4 s (bands at 131 k-points) to 15 s (bands at 320 k-points) on 4 vCPUs, summing to 25 s.", "BoltzTraP2, band interpolation and Boltzmann transport, 2 runs (5 atoms, 3 bands): 5 s (131 irreducible k-points) and 5 s (394 irreducible k-points) on 4 vCPUs (AMD EPYC).", "Together these used 2.3 vCPU-minutes."]}}